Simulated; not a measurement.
{"formula": "ScZr3Pd4", "space_group": "I4/mmm", "property": "magnetic ground state among collinear orders", "method": {"name": "r²SCAN", "program": "dft", "known_error": "On metals with no moment on V to Ni or in an f shell in our tests, it told rightly whether a magnet has a net moment or is an antiferromagnet in 4 of 7, gave moments to 7 of 18 that have no magnetic order, and made weak magnets' moments several times too large. Its competing phases and elements may have used any of our builds. Put on one zero, their energies agreed within 0.13 meV per atom in nine of ten, but about one magnetic run in fifty ended in another state."}, "notes": ["The moments are spins alone, and a site's is that within a sphere whose radius is about 0.4 of its atom's shortest bond.", "A label such as Zr2 counts that element's sites, in the structure's order."], "caution": "Some of these results are doubtful; see the notes after them.", "values": {"magnetic_order": "antiferromagnetic", "kind_of_order_is_decided_in_this_method": false, "net_moment_μB_per_formula_unit": 0.0, "site_moments_μB": {"Zr2": [0.36, -0.36]}, "list_of_orders": [{"order": "the ground state's order (spins opposed in none of the Zr2–Zr2 pairs at 3.23 Å, none at 4.56 Å and all at 7.00 Å)", "energy_meV_per_magnetic_atom": -1.7}, {"order": "parallel spins", "energy_meV_per_magnetic_atom": 0}, {"order": "spins opposed in half of the Zr2–Zr2 pairs at 3.23 Å, half at 4.56 Å and all at 7.00 Å (0.3 μB on Zr)", "energy_meV_per_magnetic_atom": 3.5}, {"order": "spins opposed in half of the Zr2–Zr2 pairs at 3.23 Å, half at 4.56 Å and none at 7.00 Å (0.2 μB on Zr)", "energy_meV_per_magnetic_atom": 4.8}]}, "structure": {"cell": {"a": 4.587, "c": 14.015}, "sites": [["Sc", "2a", 0, 0, 0], ["Zr", "2b", 0, 0, 0.5], ["Zr", "4e", 0, 0, 0.2474], ["Pd", "8g", 0, 0.5, 0.1156]], "relaxed_in": "r²SCAN", "starting_structure": "a calculated one from the Alexandria database"}, "ground_state": {"method": "r²SCAN", "program": "dft", "energy_above_hull_meV_per_atom": 77}, "notes_on_the_results": {"notes": ["By their coarse meshes of k-points, the list's energies can be several meV off.", "The magnetic order is undecided, since the lowest states are too close to rank with confidence. One of them has a net moment of 1.3 μB per formula unit, and the values are for another. Spins are parallel out to 6.49 Å, and opposed in all of the Zr2–Zr2 pairs at 6.93 Å and in all at 7.08 Å. The spins form alternating (001) layers, 7.0 Å apart. DFT often gives a metal weak moments that the real one lacks, so this one's may not be real.", "This is the lowest state found from ten collinear starts. The list's distances and energies, per magnetic atom, are from rougher runs with fewer k-points, on the structure relaxed from parallel spins. With the two compared states relaxed and with the full k-points, this state lies 1.3 meV per magnetic atom below parallel spins. The list leaves out further states, from +16.4 up. The atoms that count as magnetic here are 2/3 of the Zr."]}}